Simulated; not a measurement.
{"formula": "KMnAlF6", "space_group": "Pnma", "property": "electric field gradients and quadrupole couplings", "method": {"name": "r²SCAN+U (U = 1.7 eV on Mn)", "program": "dft", "known_error": "In our tests on 74 crystals, none a known magnet or with a U, 83 quadrupole couplings lay typically 10% from the measured ones, but small ones can be far off, and in four salts with nearly degenerate d orbitals Fe's Mössbauer splittings were mostly 1.6 to 3 times too large."}, "notes": ["The gradients are for atoms at rest. Vzz is the tensor's principal value of largest size. A coupling is the size of eQVzz/h, for the isotope's tabulated quadrupole moment Q (Stone, IAEA, INDC(NDS)-0833, 2021). A site's number counts its element's sites in the structure's order.", "The gradients are those of the magnetic state, whose order, uneven filling of the orbitals or slight distortion can give a site a gradient or an asymmetry that the structure's symmetry forbids. Where it makes a site's atoms differ, the largest is given. An NQR line leaves out the hyperfine field of that order, which would split it.", "The remaining notes are on the crystal's structure and ground state.", "In our tests on five chlorides and bromides, the gap in r²SCAN with a U was up to 1.5 eV too narrow. We have tested no fluoride, whose gap may be several eV too narrow.", "r²SCAN+U can choose the wrong magnetic order, or give one to a crystal that really has none."], "caution": "Some of these results are doubtful; see the notes after them.", "structure": {"cell": {"a": 7.043, "b": 7.047, "c": 9.719}, "sites": [["K", "4c", -0.0257, 0.25, 0.3798], ["Mn", "4c", 0.3079, 0.25, 0.7648], ["Al", "4a", 0, 0, 0], ["F", "4c", 0.0714, 0.25, 0.6459], ["F", "4c", 0.4359, 0.25, 0.4998], ["F", "8d", 0.1039, 0.0198, 0.1684], ["F", "8d", 0.2268, 0.0531, 0.9246]], "relaxed_in": "r²SCAN+U (U = 1.7 eV on Mn)", "starting_structure": "a guess, made by putting other elements into another crystal's structure, and relaxing or resizing it with learned potentials"}, "values": {"sites": {"K": {"Vzz_1e21_V_per_m2": -1.51, "asymmetry": 0.17, "isotope": "39K", "quadrupole_coupling_size_MHz": 2.2, "highest_NQR_line_MHz": 1.11}, "Mn": {"Vzz_1e21_V_per_m2": -5.15, "asymmetry": 0.61, "isotope": "55Mn", "quadrupole_coupling_size_MHz": 41.1, "highest_NQR_line_MHz": 11.6}, "Al": {"Vzz_1e21_V_per_m2": 1.49, "asymmetry": 0.05, "Vzz_axis": "towards a neighbouring F", "isotope": "27Al", "quadrupole_coupling_size_MHz": 5.26, "highest_NQR_line_MHz": 1.58}, "F1": {"Vzz_1e21_V_per_m2": 4.3, "asymmetry": 0.97}, "F2": {"Vzz_1e21_V_per_m2": 9.74, "asymmetry": 0.07}, "F3": {"Vzz_1e21_V_per_m2": 5.75, "asymmetry": 0.73}, "F4": {"Vzz_1e21_V_per_m2": 6.91, "asymmetry": 0.43}}}, "ground_state": {"method": "r²SCAN+U", "program": "dft", "energy_above_hull_meV_per_atom": 0, "magnetic_order": "antiferromagnetic"}, "notes_on_the_results": {"notes": ["Among the atoms of Al, Vzz lies along 4 different directions.", "By Löwdin's projections, Al's p orbital along the axis of Vzz holds 0.37 electrons, and the two across it 0.38 each on average. These counts move charge from anions to cations, so they compare only between sites with like neighbours, and to about 0.03 electron. In our tests an imbalance of under 0.2 electron followed the gradient poorly.", "Where the asymmetry is near 1, Vzz's sign and axis say little."]}, "run_times": {"this_property": ["r²SCAN+U single point with electric field gradients (36 atoms, 90 k-points, spin-polarised): 96 s on 16 vCPUs (Intel Xeon).", "r²SCAN+U single point (36 atoms, 90 k-points, spin-polarised): 2.0 min on 16 vCPUs (Intel Xeon).", "Together these used 58 vCPU-minutes."]}}